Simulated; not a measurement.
{"step": "SiN(CH3)2* + H* → HN(CH3)2* + Si*", "face": "C54-TiSi₂(111)", "about": "Part of a network of reactions for the thermal atomic layer deposition of TiSi2 on itself. The slab was cut from the crystal at rev-vdW-DF2's lattice (a = 4.805, b = 8.267, c = 8.541 Å), and is 6.9 Å thick, with its lowest 42% of atoms held and Si outermost. In rev-vdW-DF2 it had the lowest surface energy of 26 endings of 9 low-index faces that aren't polar, each in its smallest cell, at chemical potentials midway between those of the film's equilibria with its two neighbouring solids. In rev-vdW-DF2's tests of this slab with Cl, CO and an adatom, a finer k-mesh than the energies' moved an energy of adsorption by up to 0.01 eV (1.1%), a wider cell (where the site was the same) by 0.006 eV (0.5%), and more held layers by 0.04 eV (3.5%), where the percentages are of those energies' mean size. The film is taken to be this form of the crystal, though it may grow in another, or be amorphous.", "method": "Plane-wave PAW DFT in our DFT code. rev-vdW-DF2 made the structures and vibrations, from starts that learned potentials proposed, and r²SCAN+rVV10, optB88-vdW and RPBE are single points on those structures. optB88-vdW is close kin to rev-vdW-DF2, so their agreement shows little, and RPBE has no dispersion, so it binds large fragments too weakly. A star marks what is adsorbed. Each fragment is alone in its cell on a clean face, where a film that grows is crowded and rough. Energies are electronic, with no zero-point energy unless they say so. The slab is Ti24Si48, with its lowest 30 atoms held, in a cell of 1.36 nm² by 25 Å, with a dipole correction. Its k-mesh is 2×2 shifted for structures and 3×3 for energies, which are extrapolated from a Gaussian smearing of 0.2 eV. Each energy had a search for lower electronic states. rev-vdW-DF2's also tested for a magnet, and the other methods have spin only where it found one. Wavenumbers are with the slab held still, so by the reduced mass the stretch of a bond to one of its atoms is too low, by up to about half where that atom is much the lighter. Reactants and products are each at their lowest found, and apart, from runs that aren't among those timed here. Atoms count as bonded within 1.22 times the sum of their covalent radii plus 0.1 Å, and hollows of different stacking aren't told apart.", "search": "The learned potential PET-MAD began 36 scans and 80 guesses with the bonds half made, and refined the lowest. Another learned potential climbed from 32 copies of the lowest tops. DFT tried 2 of the lowest paths, and a lower one may exist. Moves between sites and conformers are taken to be faster than the step. One calculator jumped between all these structures, which is the likely cause of any warning on its trajectory's energy.", "known_errors": ["Against 15 barriers of small molecules on Ru, Rh, Ir and NiAl, derived from measurements (three are those of functionals that match molecular beams, one of them RPBE), the mean absolute error was 0.41 eV (46% of the mean size) in rev-vdW-DF2, 0.50 (55%) in r²SCAN+rVV10, 0.35 (39%) in optB88-vdW and 0.16 (18%) in RPBE. On average rev-vdW-DF2 put the 7 from the gas 0.56 eV (77%) too low, the 5 splittings on the surface 0.29 eV (31%) too low and the 3 recombinations 0.28 eV (22%) too high. In rev-vdW-DF2, 29 differences between them of over 0.2 eV (0.87 on average) were 58% off, and 86% had the right sign. So rev-vdW-DF2 missed our pass mark (0.2 eV and 25%, with differences under 50% off and 85% right in sign). RPBE met it. Trends between faces are barely tested. No measured case had a halogen, a precursor or a large ligand, or was on Mo or a silicide.", "A random 162 steps were searched again on PET-MAD alone, about three times as hard and from another seed. In rev-vdW-DF2 its top was over 0.1 eV lower (about 14% of a typical barrier) in 24, and that much higher in 11. Only 10 of the lower ones were converged saddles that lead to the products, and those were at most 0.5 eV lower.", "As a test of the program alone, VASP made r²SCAN+rVV10 single points on the same structures for 1099 steps of smaller fragments without spin. Its barriers differed from our DFT code's by a mean 0.004 eV (0.6% of their mean size), and by at most 0.03."], "outcome": "The top is a saddle that was converged on DFT's forces, with a negative curvature along its mode. DFT relaxations from its two sides gave the structures before and after it. Those could stop at 0.05 eV/Å, so either may be a shelf and no true minimum. It's the highest point of a path of several stages, not all of which DFT followed.", "top_above_the_reactants_eV": {"rev-vdW-DF2": 1.07, "r²SCAN+rVV10": 1.15, "optB88-vdW": 1.02, "RPBE": 1.08, "range": "0.13 eV, 12% of their mean size (0.13 eV without RPBE)"}, "reaction_energy_eV": {"rev-vdW-DF2": 0.07, "r²SCAN+rVV10": 0.01, "optB88-vdW": 0.02, "RPBE": -0.12, "range": "0.19 eV, of values near zero (0.06 eV without RPBE)", "signs": "differ, but only by RPBE's"}, "rates": {"about": "By transition-state theory, at kT/h over the highest in free energy of the top and the two sides, with no tunnelling, diffusion or count of equivalent paths. Where two fragments meet, a constant is per site, and is to be multiplied by both coverages. The adsorbate's atoms vibrate harmonically on a rigid slab, with imaginary modes and those under 50 cm⁻¹ raised to that, which understates the entropy of what is loosely bound.", "°C": [200, 300, 400], "forward": {"rev-vdW-DF2_zero_point_change_to_the_top_eV": -0.06, "rev-vdW-DF2_prefactor_over_the_top_at_300_°C_per_s": "2.5e+12", "log10_rate_constant_per_s": {"rev-vdW-DF2": [1.6, 3.5, 4.9], "r²SCAN+rVV10": [0.8, 2.8, 4.3], "optB88-vdW": [2.2, 4.0, 5.3], "RPBE": [1.5, 3.4, 4.8], "range": [1.4, 1.2, 1.0], "range_without_RPBE": [1.4, 1.2, 1.0]}}, "backward": {"rev-vdW-DF2_zero_point_change_to_the_top_eV": -0.23, "rev-vdW-DF2_prefactor_over_the_top_at_300_°C_per_s": "3.1e+12", "log10_rate_constant_per_s": {"rev-vdW-DF2": [4.2, 5.7, 6.7], "r²SCAN+rVV10": [2.8, 4.5, 5.8], "optB88-vdW": [4.3, 5.8, 6.8], "RPBE": [2.1, 3.9, 5.3], "range": [2.2, 1.9, 1.5], "range_without_RPBE": [1.5, 1.3, 1.0]}}}, "in_rev-vdW-DF2": {"apart": {"SiN(CH3)2*": "Si to 3 Si and 2 Ti", "H*": "H to 1 Si and 1 Ti", "HN(CH3)2*": "N to 1 Si", "Si*": "Si to 3 Si and 2 Ti"}, "along_the_path": {"before": {"eV_against_the_top_on_the_structures_mesh": -0.7, "parting_N5–Si10_Å": 1.72, "forming_N5–H11_Å": 3.52, "bonded": "Si to 3 Si and 2 Ti; H to 1 Si and 1 Ti"}, "top": {"eV_against_the_top_on_the_structures_mesh": 0.0, "parting_N5–Si10_Å": 1.86, "forming_N5–H11_Å": 1.56, "bonded": "Si to 2 Si and 1 Ti; H to 1 Si"}, "after": {"eV_against_the_top_on_the_structures_mesh": -0.75, "parting_N5–Si10_Å": 2.06, "forming_N5–H11_Å": 1.04, "bonded": "Si to 2 Si and 1 Ti"}}, "at_the_top": {"bonds_to_the_slab_Å": {"Si10–Si(s)": [2.37, 2.41], "Si10–Ti(s)": [2.85], "H11–Si(s)": [1.73]}, "own_bonds_Å": {"C1–N5": 1.47, "N5–C6": 1.46, "N5–Si10": 1.86}, "bader_charge_e": -0.23, "bader_charges_e": {"C1": 0.3, "N5": -1.27, "C6": 0.32, "Si10": 0.5}, "work_function_eV": {"clean": 4.68, "with_it": 4.1}, "d_band_centre_of_the_bonded_atoms_when_clean_eV": 1.13, "largest_move_of_a_slab_atom_Å": 0.29, "wavenumbers_cm-1": "952i 62 98 121 124 188 192 214 218 333 343 412 590 875 890 988 1030 1073 1123 1138 1210 1383 1407 1417 1432 1433 1451 2902 2905 2961 2965 2981 2995", "structure_Å": "C1 0.00 0.00 2.79; H2 0.59 -0.02 3.73; H3 -1.04 -0.29 3.03; H4 0.43 -0.74 2.10; N5 0.02 1.33 2.18; C6 -0.61 2.35 3.01; H7 -0.64 3.31 2.46; H8 -1.64 2.05 3.25; H9 -0.06 2.50 3.95; Si10 1.59 1.75 1.26; H11 -0.93 1.04 0.97; Ti(s) -0.18 1.75 -0.97; Si(s) 1.71 0.17 -0.55; Si(s) 1.20 3.84 0.21; Si(s) -1.86 -0.01 -0.04"}}, "notes_on_the_results": {"doubts": ["Si* moves an atom of the slab by 0.77 Å, so it doesn't simply lie on the face as that was cut."]}, "run_times": ["a search for a fragment's poses with the learned potential PET-MAD (82 atoms): 480 s on 16 vCPUs (AMD EPYC).", "a search for a step's saddles with the learned potential PET-MAD (83 atoms): 3,654 s on 16 vCPUs (AMD EPYC).", "rev-vdW-DF2 search for a saddle and its ends in our DFT code, with the learned potential PET-MAD choosing the steps (83 atoms): 908 s on 16 vCPUs (AMD EPYC).", "rev-vdW-DF2 relaxation of a slab in our DFT code (72 atoms): 25 s on 16 vCPUs (AMD EPYC).", "rev-vdW-DF2 single point on a slab in our DFT code, with a search for lower electronic states, 3 runs (72 to 83 atoms): 14 to 298 s each on 16 vCPUs (AMD EPYC).", "r²SCAN+rVV10 single point on a slab in our DFT code, with a search for lower electronic states, 2 runs (72 to 83 atoms): 85 to 152 s each on 16 vCPUs (AMD EPYC).", "optB88-vdW single point on a slab in our DFT code, with a search for lower electronic states, 2 runs (72 to 83 atoms): 27 to 60 s each on 16 vCPUs (AMD EPYC).", "RPBE single point on a slab in our DFT code, with a search for lower electronic states, 2 runs (72 to 83 atoms): 19 to 40 s each on 16 vCPUs (AMD EPYC).", "searches for saddles and their ends with a learned potential, and not DFT (83 atoms): 9 s on one shared H100.", "rev-vdW-DF2 force constants of an adsorbate by finite differences in our DFT code, 2 runs (83 atoms): 484 to 528 s each on 16 vCPUs (AMD EPYC)."]}